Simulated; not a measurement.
{"formula": "FeOCl", "space_group": "Pmmn", "property": "a magnetic insulator's quasiparticle gap, and each spin's band edges", "method": {"name": "spin-polarised G₀W₀, starting from the crystal as relaxed in r²SCAN+U+rVV10 (U = 2.5 eV on Fe)", "program": "VASP 6.6.1; our DFT code", "settings": {"start": "HSE06"}, "as_run": ["G₀W₀ from HSE06, by VASP, on its structure and magnetic order from r²SCAN+U+rVV10, with the screening's full dependence on frequency and without spin–orbit coupling or phonons. The d orbitals of Fe are filled as in the ground state, but neither HSE06 nor G₀W₀ has a U.", "The shifts are those of like states in self-consistent r²SCAN+U, at the edges' k-points and others near them in energy. That run has a U of 4 eV, starts from the collinear filling of the d orbitals, and tries no other."], "by_quantity": ["band gap, least direct gap: G₀W₀ from HSE06", "band gap: G₀W₀ from HSE06 with spin–orbit coupling"], "spin_orbit_shift_from": {"band gap": "r²SCAN+U"}, "in_general": "One step of many-body perturbation theory corrects each spin's band edges, in the ground state's magnetic order. Multiplets and phonons are left out, as is spin–orbit coupling unless named. Against 15 magnets' measured, mostly optical gaps, G₀W₀ from r²SCAN missed by 0.35 eV on average. From HSE06 it was near for Mn²⁺, and otherwise 0.8–1.8 eV too wide. In one more, nearly gapless in r²SCAN, both were far too narrow. VASP calculates every self-energy. Our own scripts extrapolate its results in mesh and basis, carry the basis's effect from state to state by a fit, interpolate between k-points, and add spin–orbit shifts from r²SCAN+U, or else PBEsol+U.", "caveats": ["In tests on several magnets, a second GW code with other pseudopotentials gave gaps up to 0.6 eV wider or narrower, which the stated numerical error doesn't cover."]}, "caution": "Some of these results are doubtful; see the notes after them.", "structure": {"origin_choice": 2, "cell": {"a": 3.297, "b": 3.779, "c": 7.9}, "sites": [["Fe", "2a", 0.25, 0.25, 0.1155], ["O", "2b", 0.25, 0.75, 0.048], ["Cl", "2b", 0.25, 0.75, 0.668]], "relaxed_in": "r²SCAN+U+rVV10 (U = 2.5 eV on Fe)", "starting_structure": "a measured one from the Crystallography Open Database"}, "values": {"band_gap_by_G₀W₀_from_HSE06_in_eV": 3.95, "least_direct_gap_within_one_spin_by_G₀W₀_from_HSE06_in_eV": 3.96, "splitting_of_the_conduction_edge_between_the_spins_by_G₀W₀_from_HSE06_in_eV": 0, "splitting_of_the_valence_edge_between_the_spins_by_G₀W₀_from_HSE06_in_eV": 0, "edges_in_opposite_spins_by_G₀W₀_from_HSE06": false, "band_gap_of_the_HSE06_run_from_which_G₀W₀_starts_in_eV": 2.94, "margin_from_the_conduction_edge_up_to_the_lowest_empty_d_level_by_G₀W₀_from_HSE06_in_eV": 0, "band_gap_by_G₀W₀_from_HSE06_with_spin–orbit_coupling_in_eV": 3.95, "splitting_of_the_conduction_edge_between_the_spins_by_G₀W₀_from_HSE06_with_spin–orbit_coupling_in_eV": 0, "margin_from_the_conduction_edge_up_to_the_lowest_empty_d_level_by_G₀W₀_from_HSE06_with_spin–orbit_coupling_in_eV": 0}, "notes_on_the_results": {"notes": ["G₀W₀ from HSE06, by VASP, on its structure and magnetic order from r²SCAN+U+rVV10, with the screening's full dependence on frequency and without spin–orbit coupling or phonons. The d orbitals of Fe are filled as in the ground state, but neither HSE06 nor G₀W₀ has a U.", "Band gap by G₀W₀: 3.95 eV, direct. That is in the zone of the magnetic cell, which is twice as large as the crystal's primitive cell and folds its bands. Other k-points, in another valley or along a flat band, lie so near an edge in energy that whether the gap is direct is too close to tell.", "By their charge within the atoms' spheres, the states at the top are 39% O p, 24% Fe d and 20% Cl p, and those at the bottom 82% Fe d. In these runs HSE06's own gap is 2.94 eV, and these two states lie 3.16 eV apart in it. The electrons' permittivity ε∞, in the RPA on HSE06's orbitals, is 3.7 on the finest mesh. The quasiparticles' weights Z are 0.76 at the top and 0.70 at the bottom.", "Convergence: meshes of 4 and 16 k-points, with the screening and the empty bands cut off at 100 eV, put the two edge states 4.22 eV apart. Extrapolating the mesh changes that by 0.00 eV, and extrapolating the basis by −0.27 eV. These steps are numerical, and only their sum is G₀W₀'s gap. The basis's effect was found by G₀W₀ from r²SCAN+U on a coarse mesh, in the chemical cell with parallel spins, with cutoffs of up to 400 eV, and carried to these states by a fit on their orbitals. The gap's numerical error is about ±0.18 eV, mostly from the basis.", "With spin–orbit coupling and the spins along c, the gap is 3.95 eV. The shifts are those of like states in self-consistent r²SCAN+U, at the edges' k-points and others near them in energy. That run has a U of 4 eV, starts from the collinear filling of the d orbitals, and tries no other."], "on_the_method": {"caveats": ["Its least direct gap is in the zone of its magnetic cell, which is larger than the crystal's primitive cell and folds its bands, so an indirect gap can appear direct.", "The gap's numerical error is about ±0.18 eV, mostly from the basis."], "uncertainty_of_the_calculation": {"band gap": "0.18 eV"}}}, "run_times": {"this_calculation": ["Our DFT code, r²SCAN+U+rVV10 single point with band energies (12 atoms, 192 k-points, bands at 3 k-points, spin-polarised): 17 s on 16 vCPUs (Intel Xeon)."]}}